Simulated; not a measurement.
{"formula": "Ni3Al", "space_group": "Pm-3m", "property": "sound speeds, the Debye temperature, and rough estimates of the thermal conductivity", "method": {"name": "Christoffel's equation for sound, starting from the crystal as relaxed in LDA", "program": "dft", "run_in": "LDA", "by_quantity": ["Debye temperature, longitudinal speed of sound, transverse speed of sound: LDA, from the elastic constants"], "in_general": "The elastic constants, from strained cells in the ground state's own method, give the speeds and the Debye temperature. Cahill's model gives the conductivity of a glass, and Slack's formula a rough one for the crystal, with no scattering calculated and the anharmonicity guessed from Poisson's ratio. In our test on 51 measured crystals, with r²SCAN's elastic constants, Slack's was typically off by a factor of 2.6, either way. The ground state's own program gives the stresses. Our own scripts fit the elastic constants to them, and apply the published formulas."}, "values": {"longitudinal_sound_speed_of_a_polycrystal_in_km/s": 6.61, "shear_sound_speed_of_a_polycrystal_in_km/s": 3.46, "Debye_mean_of_the_sound_speeds_in_km/s": 3.78, "highest_sound_speed_in_any_direction_in_km/s": 7.28, "lowest_sound_speed_in_any_direction_in_km/s": 2.45, "acoustic_impedance_of_a_polycrystal_in_MRayl": 52.9, "Debye_temperature_from_the_elastic_constants_in_K": 514, "least_lattice_thermal_conductivity_at_300_K_by_Cahill's_model_in_W/(m_K)": 1.27, "lattice_thermal_conductivity_at_300_K_by_Slack's_formula_in_W/(m_K)": null}, "structure": {"cell": {"a": 3.48}, "sites": [["Ni", "3c", 0, 0.5, 0.5], ["Al", "1a", 0, 0, 0]], "relaxed_in": "LDA", "starting_structure": "a calculated one from the Materials Project"}, "notes_on_the_results": {"notes": ["Sound, from the elastic constants by the DFT code's LDA: in a polycrystal 6.61 km/s lengthwise and 3.46 in shear, from a bulk modulus of 222 GPa, a shear modulus of 95.6 GPa and a density of 8.00 g/cm³. Its acoustic impedance is 52.9 MRayl.", "The three waves' speeds in km/s are 5.98, 4.35 and 4.35 along a. Over all directions they range from 2.45 to 7.28.", "Debye temperature: 514 K, from a mean speed of 3.78 km/s, which is over the single crystal's directions and weights the slowest waves most.", "Cahill's model gives 1.27 W/(m K) at 300 K for the conductivity that its lattice would have as a glass, which is roughly the least that it could have.", "In LDA it is a metal, whose electrons carry and scatter heat, so Slack's estimate is left out."]}, "run_times": {"this_calculation": ["LDA relaxation in a fixed cell for the elastic constants, 3 runs (4 atoms, 21×21×21 k-mesh, spin-polarised, 1 step): 10 to 46 s each on 16 vCPUs (Intel Xeon), summing to 94 s."]}}